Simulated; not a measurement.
{"formula": "Fe3IrP2", "space_group": "Pmc2_1", "property": "plasma frequency and Fermi velocity", "method": {"name": "r²SCAN", "program": "The DFT code and BoltzTraP2 26.3.1", "known_error": "In our tests on 28 metals, its plasma frequencies missed the measured ones by 13% in the median and were mostly too high, most of all in the magnets Fe and FeSn, at 1.7 and 2.6 times the measured."}, "notes": ["BoltzTraP2 interpolated the bands from 900 irreducible k-points. The sums over the Fermi surface are at 300 K, without spin–orbit coupling. The plasma frequency is Drude's, unscreened. All electrons are taken to have one mean free path λ, which isn't calculated. Correlations that make electrons heavier are left out.", "These are the figures of the magnetic order that is given, and can change much with that order.", "The remaining notes are on the crystal's structure and ground state.", "r²SCAN puts the magnetic metals Cr, Fe and Co too low in energy beside many of their compounds, so one that has been made can seem unstable, most of all where that element is among its competing phases.", "r²SCAN can give a metal moments that are too large, or that the real one lacks, and can choose the wrong order."], "caution": "Some of these results are doubtful; see the notes after them.", "values": {"plasma_frequency_eV": 0.81, "rms_fermi_velocity_1e5_m_per_s": 1.24, "resistivity_times_mean_free_path_1e-16_ohm_m2": 99.6, "lowest_plasma_frequency_eV": 0.74, "highest_plasma_frequency_eV": 0.92, "resistivity_times_mean_free_path_along_best_axis_1e-16_ohm_m2": 84.1, "resistivity_times_mean_free_path_along_worst_axis_1e-16_ohm_m2": 122}, "structure": {"cell": {"a": 3.683, "b": 6.557, "c": 5.72}, "sites": [["Fe", "2a", 0, 0.0806, 0], ["Fe", "2a", 0, 0.3178, 0.3916], ["Fe", "2b", 0.5, 0.1851, 0.674], ["Ir", "2b", 0.5, 0.4096, 0.0576], ["P", "2a", 0, 0.3608, 0.772], ["P", "2b", 0.5, 0.122, 0.2986]], "relaxed_in": "r²SCAN", "starting_structure": "a calculated one, made by putting other elements into a structure from the Materials Project or the Crystallography Open Database and relaxing it with the learned potential PET-OMat"}, "ground_state": {"method": "r²SCAN", "program": "dft", "energy_above_hull_meV_per_atom": 129, "magnetic_order": "antiferromagnetic"}, "notes_on_the_results": {"notes": ["The plasma frequency is 0.92 eV along b, 0.75 along a and 0.74 along c, with a root mean square of 0.81. On their own k-mesh, these sums have 0.19 states per eV and atom at the Fermi level.", "The resistivity times λ is 84.1 × 10⁻¹⁶ Ω m² along b, 99.7 along a and 122 along c, with a harmonic mean of 99.6.", "In this method it has few carriers, whose number rests on a slight overlap of the bands, so these figures are only rough."]}, "run_times": {"this_property": ["r²SCAN single point with band energies, 9 runs (24 atoms, 336 k-points, spin-polarised): from 81 s (bands at 56 k-points) to 8.2 min (bands at 336 k-points) on 16 vCPUs, summing to 29 min.", "BoltzTraP2, band interpolation and Boltzmann transport, 4 runs (24 atoms, 18 bands): from 5 s (56 irreducible k-points) to 9 s (900 irreducible k-points) on 4 vCPUs (AMD EPYC), summing to 24 s.", "Together these used 7.9 vCPU-hours."]}}